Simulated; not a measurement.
{"formula": "KAuTe3", "space_group": "C2/c", "property": "electric field gradients and quadrupole couplings", "method": {"name": "r²SCAN+rVV10", "program": "dft", "known_error": "These runs use's own PAW data, which differ from the ground state's."}, "notes": ["The gradients are for atoms at rest. Vzz is the tensor's principal value of largest size. A coupling is the size of eQVzz/h, for the isotope's tabulated quadrupole moment Q (Stone, IAEA, INDC(NDS)-0833, 2021). A site's number counts its element's sites in the structure's order.", "Spin–orbit coupling is left out, which can move the gradients at and beside Au and Te. In our tests it moved some heavy elements' by next to nothing, and Bi's in Bi₂Se₃ by over half.", "The remaining notes are on the crystal's structure and ground state.", "Without spin–orbit coupling, a narrow gap in r²SCAN+rVV10 of a compound of Sb, Te, Hg or Tl can be too wide as well as too narrow."], "values": {"sites": {"K": {"Vzz_1e21_V_per_m2": -0.96, "asymmetry": 0.55, "isotope": "39K", "quadrupole_coupling_size_MHz": 1.4, "highest_NQR_line_MHz": 0.736}, "Au": {"Vzz_1e21_V_per_m2": -43.5, "asymmetry": 0.04, "Vzz_axis": "towards a neighbouring Te", "isotope": "197Au", "quadrupole_coupling_size_MHz": 576, "highest_NQR_line_MHz": 288}, "Te1": {"Vzz_1e21_V_per_m2": -79.6, "asymmetry": 0.3}, "Te2": {"Vzz_1e21_V_per_m2": 64.2, "asymmetry": 0.75}}}, "structure": {"cell": {"a": 7.094, "b": 11.762, "c": 8.221, "beta": 99.48}, "sites": [["K", "4e", 0, 0.1799, 0.25], ["Au", "4e", 0, 0.4558, 0.25], ["Te", "4e", 0, 0.7865, 0.25], ["Te", "8f", 0.2504, 0.4379, 0.0521]], "relaxed_in": "r²SCAN+rVV10", "starting_structure": "a calculated one, made by putting other elements into a structure from the Materials Project or the Crystallography Open Database and relaxing it with the learned potential PET-OMat"}, "ground_state": {"method": "r²SCAN+rVV10", "program": "dft", "energy_above_hull_meV_per_atom": 31, "magnetic_order": "none"}, "notes_on_the_results": {"notes": ["By Löwdin's projections in the DFT code, Au's d orbitals hold 9.72 electrons, and dxy + dx²−y² − (dxz + dyz)/2 − dz² is +0.16, with z along the axis of Vzz. These counts move charge from anions to cations, so they compare only between sites with like neighbours, and to about 0.03 electron. A positive imbalance makes Vzz more positive, but uneven p orbitals, which aren't counted, often outweigh it.", "The gradient at Au is less sure than the known error says. Those of linear gold(I) were 11 to 38% too small, and those of square-planar gold(III) up to 1.9 mm/s off, most of all where the measured one is near zero."]}, "run_times": {"this_property": ["r²SCAN+rVV10 single point with electric field gradients (10 atoms, 128 k-points): 14 s on 4 vCPUs (Intel Xeon).", "r²SCAN+rVV10 single point (10 atoms, 128 k-points): 10 s on 16 vCPUs (Intel Xeon).", "Together these used 3.6 vCPU-minutes."]}}